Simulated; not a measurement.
{"formula": "Ba2CdSi2O7", "space_group": "P-42_1m", "property": "relaxed structure and formation energy", "method": {"name": "r²SCAN", "program": "dft", "known_error": "On oxides and halides in our tests, it missed measured formation enthalpies by 0.07 eV per atom and volumes by 1% on average. Its competing phases and elements may have used any of our builds. Put on one zero, their energies agreed within 0.13 meV per atom in nine of ten, but about one magnetic run in fifty ended in another state."}, "notes": ["A learned potential took the relaxation's first steps, and DFT finished it. No distortion of lower symmetry was looked for, except any that an order of spins or orbitals brings, so the crystal may be unstable against one.", "The hull is built from a list of measured and predicted phases of these elements, in the same method. Most of those were relaxed by a learned potential and then loosely by DFT, which in a few left the potential's cell as it was.", "A label such as O1 counts that element's sites, in the structure's order.", "The formation energy is relative to bcc Ba, hcp Cd, diamond Si and O₂ molecules.", "Our list of phases has no other structure of this formula, so none was compared.", "The gap in r²SCAN is typically 20 to 30% too narrow, by our tests."], "values": {"formation_energy_eV_per_atom": -2.924, "energy_above_hull_meV_per_atom": 0, "cohesive_energy_eV_per_atom": 5.79, "band_gap_eV": 3.94, "gap_is_direct": false, "least_direct_gap_eV": 4.31, "density_g_per_cm3": 4.74, "volume_Å3_per_atom": 16.2, "magnetic_order": "none", "dimensions_of_bonding": 3, "is_polar": false, "nearest_neighbours_Å": {"Si–O": 1.6, "Cd–O": 2.16, "Ba–O": 2.72}, "neighbours": {"Ba": "8 O at 2.72 to 2.94 Å", "Cd": "4 O at 2.16 Å [CdO₄ tetrahedron, angles 104 to 121°]", "Si": "4 O (1 at 1.60, 2 at 1.64 and 1 at 1.67 Å) [SiO₄ tetrahedron, angles 103 to 117°]", "O1": "2 Si at 1.67 Å (147° apart) and 2 Ba at 2.80 Å", "O2": "1 Si at 1.60 Å and 3 Ba (1 at 2.73 and 2 at 2.94 Å)", "O3": "1 Si at 1.64 Å, 1 Cd at 2.16 Å (Si–O–Cd 122°) and 2 Ba at 2.72 and 2.86 Å"}, "shortest_distances_of_other_pairs_Å": {"Si–Si": 3.2, "Cd–Si": 3.33, "Ba–Si": 3.37, "Ba–Ba": 3.98}, "lowest_mixture_of_other_formulas": [{"formula": "BaSiO3", "space_group": "C2/c", "share_of_atoms": 0.833, "formation_energy_eV_per_atom": -3.243, "structure_is_from": "the Materials Project"}, {"formula": "CdO", "space_group": "Fm-3m", "share_of_atoms": 0.167, "formation_energy_eV_per_atom": -1.257, "structure_is_from": "the Materials Project"}], "energy_above_that_mixture_meV_per_atom": -13}, "structure": {"cell": {"a": 8.499, "c": 5.382}, "sites": [["Ba", "4e", 0.1655, 0.6655, 0.4904], ["Cd", "2a", 0, 0, 0], ["Si", "4e", 0.3669, 0.8669, 0.0549], ["O", "2c", 0, 0.5, 0.8578], ["O", "4e", 0.3585, 0.8585, 0.7576], ["O", "8f", 0.0757, 0.2076, 0.8008]], "relaxed_in": "r²SCAN", "before_relaxation": {"source": "a guess, made by putting other elements into another crystal's structure, and relaxing or resizing it with learned potentials", "space_group": "P-42_1m", "cell": {"a": 8.487, "c": 5.399}, "sites": [["Ba", "4e", 0.1658, 0.6658, 0.4903], ["Cd", "2a", 0, 0, 0], ["Si", "4e", 0.3667, 0.8667, 0.055], ["O", "2c", 0, 0.5, 0.8573], ["O", "4e", 0.3587, 0.8587, 0.7588], ["O", "8f", 0.0761, 0.2073, 0.8008]]}}, "notes_on_the_results": {"notes": ["Through its 8 O, Ba shares a face with 1 Ba, edges with 4 Ba and 3 Si, and corners with 4 Cd and 3 Si. Through its 4 O, Cd shares corners with 8 Ba and 4 Si. Through its 4 O, Si shares edges with 3 Ba, and corners with 3 Ba, 2 Cd and 1 Si (Si–O–Si 147°).", "The relaxed crystal is itself among the listed phases, one built by analogy with a form of Ba₂CdGe₂O₇.", "No moments survive from a start with parallel spins.", "The band gap is indirect, from Z to Γ. The least direct gap lies at Γ."]}, "run_times": {"relaxation_and_ground_state": ["The learned potential PET-MAD, first guess at the structure, which DFT may not use (24 atoms): 11 s on 4 vCPUs (AMD EPYC).", "r²SCAN single point, 2 runs (24 atoms): 44 s (90 k-points) and 65 s (24 k-points, spin-polarised) on 4 vCPUs (Intel Xeon).", "r²SCAN relaxation (24 atoms, 24 k-points, 3 steps): 26 s on 4 vCPUs (Intel Xeon).", "r²SCAN single point with band energies (24 atoms, 24 k-points, bands at 25 k-points): 6 s on 16 vCPUs (AMD EPYC).", "r²SCAN single point with band energies (24 atoms, 24 k-points, bands at 6 k-points): 40 s on 4 vCPUs (Intel Xeon).", "Together these used 14 vCPU-minutes."]}}